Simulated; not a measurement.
{"formula": "CsEuO2", "space_group": "P6_3/mmc", "property": "magnetic ground state among collinear orders", "method": {"name": "r²SCAN", "program": "dft", "known_error": "On compounds whose moments are Eu's in our tests, it told rightly whether a magnet has a net moment or is an antiferromagnet in 40 of 65, gave a net moment to 25 of the 51 antiferromagnets, and gave moments to all 6 that have no magnetic order. Its competing phases and elements may have used any of our builds. Put on one zero, their energies agreed within 0.13 meV per atom in nine of ten, but about one magnetic run in fifty ended in another state."}, "notes": ["The moments are spins alone, and a site's is that within a sphere whose radius is about 0.4 of its atom's shortest bond.", "r²SCAN puts Eu's filled 4f levels too high, which narrows the gap of a compound of divalent Eu or closes it, and its volume can be 5% too small. It also binds trivalent Eu too weakly, by about 0.6 eV for each Eu atom beyond its usual error, in our test against measurement.", "Beside the open 4f shell of trivalent Ce, Eu or Yb, the gap in r²SCAN usually opens at the 4f levels, and was 4 to 8 times too narrow in our tests on five oxides."], "caution": "Some of these results are doubtful; see the notes after them.", "values": {"magnetic_order": "ferromagnetic", "kind_of_order_is_decided_in_this_method": false, "net_moment_μB_per_formula_unit": 6.0, "magnetisation_T": 0.9, "site_moments_μB": {"Eu": 6.02, "O": -0.11}, "list_of_orders": [{"order": "parallel spins", "energy_meV_per_magnetic_atom": 0}, {"order": "spins opposed in none of the Eu–Eu pairs at 3.63 Å and half at 6.79 Å", "energy_meV_per_magnetic_atom": 0.1}, {"order": "spins opposed in none of the Eu–Eu pairs at 3.63 Å and all at 6.79 Å", "energy_meV_per_magnetic_atom": 0.2}, {"order": "spins opposed in 1/3 of the Eu–Eu pairs at 3.63 Å and none at 6.79 Å", "energy_meV_per_magnetic_atom": 6.4}]}, "structure": {"cell": {"a": 3.626, "c": 13.587}, "sites": [["Cs", "2c", "1/3", "2/3", 0.25], ["Eu", "2a", 0, 0, 0], ["O", "4f", "1/3", "2/3", 0.5831]], "relaxed_in": "r²SCAN", "starting_structure": "a calculated one, made by putting other elements into a structure from the Materials Project or the Crystallography Open Database and relaxing it with the learned potential PET-OMat"}, "ground_state": {"method": "r²SCAN", "program": "dft", "energy_above_hull_meV_per_atom": 0}, "notes_on_the_results": {"notes": ["By their coarse meshes of k-points, the list's energies can be several meV off.", "Its Eu has a moment of about 6 μB, which marks it as trivalent, or nearly so. The real trivalent ion has no moment in its ground state, since its orbital moment, which is left out here, cancels its spin. r²SCAN also puts its one empty majority-spin 4f level at or just above the Fermi level, which closes any real gap or makes it far too narrow.", "The magnetic order is undecided, since the lowest states are too close to rank with confidence. One of them has opposed spins and no net moment, and the values are for another.", "This is the lowest state found from nine collinear starts. The list's distances and energies, per Eu, are from rougher runs with fewer k-points, on the structure relaxed from parallel spins. With the full k-points, and relaxed only where that promised a gain, the best other state of short period (spins opposed in none of the pairs at 3.63 Å and all at 6.79 Å) lies 0.2 meV per Eu higher. An order that turns over less often, as with two layers up and two down, or unevenly, as with one spin in four, lies closer to parallel spins, at +0.1 meV per Eu with the full k-points, but isn't counted as the best other state. The list leaves out further states, from +12.6 up."]}}